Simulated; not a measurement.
{"material": "amorphous SiO₂/largely crystalline HfO₂ with an oxide layer of 75% Ta and 25% Zr", "family": "dipole layers between amorphous silica and largely crystalline hafnia", "design": {"dopant": "Zr", "codopant": "Ta", "share": 75}, "added_cations_1e14_per_cm2": {"Ta": 5.44, "Zr": 1.81}, "method": "Learned potentials made this structure. NEP89 quenched the two films, and PET-MAD relaxed them, and then, with every mass set to 25 u, melted the middle of the stack at 5000 K, held it at 3200 K for 4.5 ps, cooled it to 1400 K in 9 ps and then to 100 K, and relaxed it. r²SCAN at 500 eV (PAW, Γ point, dipole correction) then relaxed it for up to 12 steps, towards 0.12 eV/Å. Atoms tagged 0 stayed where the potentials put them, and those tagged 2 moved as one body. The undoped stacks' and crystalline oxides' values were calculated beforehand in the DFT code, with the same PAW files. A threshold shift is the vacuum step of a blank, which is the same stack with a layer of HfO₂, less this stack's.", "check_against_measurements": "This method missed its check: for six elements, differences between mean shifts were 0.32 V off, where 0.25 was allowed and predicting no change gives 0.44. That supports a large change's direction, and not its size. The other quantities are unchecked. No measured shift was compared for Zr.", "limits": "There is no silicon channel, gate metal or fixed charge, and the layer was put at the interface by hand. The potentials have no explicit long-range electrostatics. PET-MAD's energies favour large dipoles more than r²SCAN's do, so it probably exaggerates differences between layers. The slab's free faces can set its gap. The melt's height is fixed by an assumed volume for each oxide, which the added thickness mostly repeats.", "note": "This is one small glass. Its step scatters from glass to glass by 0.6 to 1.2 V, depending on the layer, so only the mean of many is a prediction. A state's shares are as the DFT code divides it among the atoms, and another division would give other shares.", "zero_of_the_shifts": "The blank only adds HfO₂ to HfO₂, which should shift nothing, yet its vacuum step lies 0.26 ± 0.05 V from that of the stack with no layer, for an unknown cause. So the zero of these shifts is unsure by about that much, and those from the blank were mostly more negative than the measured ones. This layer's mean shift is negative from the blank and positive from the stack with no layer, so the calculation doesn't show which way it moves a threshold.", "threshold_shift_of_all_cells_V": {"mean": -0.092, "standard_error": 0.071, "cells": 126, "mean_from_the_stack_with_no_layer": 0.18}, "r2SCAN": {"vacuum_step_hafnia_less_silica_eV": -1.217, "slab_gap_eV": 3.725, "highest_filled_state_shares": {"Si": 0.0, "O": 0.95, "Hf": 0.05, "Zr": 0.0, "Ta": 0.0}, "lowest_empty_state_shares": {"Si": 0.0, "O": 0.36, "Hf": 0.02, "Zr": 0.02, "Ta": 0.59}, "threshold_shift_V": -0.175, "largest_force_left_eV_per_angstrom": 0.067, "dopants": {"Ta": {"effective_coordination_number": 5.02, "oxygen_bond_angstrom": 1.945, "share_of_its_oxygens_on_Si": 0.19, "share_of_its_oxygens_on_Hf": 0.46}, "Zr": {"effective_coordination_number": 4.89, "oxygen_bond_angstrom": 2.075, "share_of_its_oxygens_on_Si": 0.2, "share_of_its_oxygens_on_Hf": 0.3}}, "Si_O_Si_bridges": 44, "oxygens_on_one_Si": 8, "O_O_bonds": 0}, "structure_from_the_learned_potentials": {"cell_angstrom": [10.5, 10.5, 30.0], "elements": "Si O O O O O O O O O Si Si O Si O O O O O Si O O Si Si Si O O Si O O O O O Si Si Si Si O O O Si O Si O O Si O Si O O O O O O O Si Si O O Si O Si Si O O Si O O O O O Si Hf Hf O Hf Hf O O O Hf O Hf O O O O O O O O O O O Hf Hf O O O O O O O O O O O Hf O O O Hf O Hf Hf O Hf O O Hf O Hf Hf O O Hf O O Hf O O Hf Hf O Hf O O O Hf O Hf O O Hf O O O O O Zr O Ta O O O O O O O O O Ta Zr O Ta Ta Ta O O O Ta", "tags": "010010000000111110100001100110100011110101010110101010110010011000011110111212122212222222211122112221121221121212111212122211122111212111121221111111111111111111111111111", "positions_angstrom": [[1.001, 0.464, 6.467], [0.601, 9.304, 10.302], [0.733, 9.462, 5.84], [10.414, 1.648, 6.126], [2.556, 9.723, 11.93], [9.079, 9.995, 8.804], [3.467, 5.588, 7.679], [7.79, 6.24, 5.479], [2.524, 7.428, 5.854], [0.857, 7.606, 7.792], [3.625, 1.691, 6.931], [9.263, 5.832, 6.062], [9.144, 1.465, 12.865], [3.908, 9.497, 12.795], [5.741, 2.79, 13.017], [7.338, 4.96, 12.594], [9.624, 5.993, 12.24], [1.061, 4.887, 8.029], [0.07, 9.123, 12.936], [0.24, 6.236, 8.422], [2.949, 3.075, 7.418], [9.174, 3.035, 8.159], [0.988, 7.881, 6.19], [8.566, 4.853, 11.588], [2.95, 4.388, 11.536], [4.939, 6.402, 5.531], [7.831, 2.153, 6.101], [9.229, 2.035, 11.334], [0.106, 6.326, 9.982], [4.55, 7.909, 7.611], [4.929, 1.565, 10.635], [6.599, 3.22, 8.159], [0.977, 0.293, 8.073], [2.572, 4.368, 8.292], [0.043, 9.437, 14.533], [0.023, 10.499, 9.378], [0.574, 6.092, 11.493], [7.251, 9.083, 10.66], [10.41, 6.859, 5.469], [3.437, 8.395, 13.9], [3.802, 6.824, 6.646], [7.936, 2.215, 10.327], [9.294, 2.764, 6.535], [8.045, 4.778, 10.012], [5.089, 1.95, 6.263], [5.705, 8.548, 10.788], [3.026, 4.307, 9.877], [7.906, 3.385, 9.136], [9.588, 3.584, 11.667], [3.947, 0.714, 8.164], [4.403, 0.527, 13.04], [9.305, 6.053, 7.686], [10.336, 1.252, 10.416], [6.349, 5.993, 7.641], [1.384, 4.741, 11.769], [4.625, 1.939, 12.208], [7.565, 9.588, 9.135], [6.233, 4.165, 5.704], [1.51, 7.343, 11.86], [6.339, 5.727, 6.034], [6.504, 0.295, 8.909], [4.974, 0.488, 9.412], [1.162, 8.932, 11.764], [2.498, 0.951, 6.019], [7.126, 8.416, 8.116], [6.422, 2.822, 6.572], [9.533, 4.225, 5.81], [6.865, 5.31, 16.912], [5.649, 7.161, 9.947], [3.315, 2.916, 12.117], [4.638, 9.532, 10.038], [5.906, 7.376, 8.346], [1.73, 2.783, 20.432], [8.728, 2.741, 20.415], [7.056, 9.407, 20.89], [8.749, 7.004, 24.102], [5.188, 7.864, 20.41], [1.746, 8.259, 22.518], [7.036, 6.826, 20.516], [1.749, 0.284, 22.712], [3.498, 9.671, 23.001], [5.248, 8.259, 22.52], [8.621, 8.17, 16.781], [0.001, 5.855, 24.525], [3.498, 3.048, 24.473], [8.748, 5.532, 22.716], [10.498, 8.294, 24.474], [5.247, 3.008, 22.516], [6.994, 3.047, 24.472], [6.998, 8.297, 24.477], [3.5, 0.608, 24.526], [0.913, 3.207, 14.78], [3.482, 3.995, 20.916], [5.651, 3.809, 18.777], [3.499, 4.419, 23.001], [10.498, 9.669, 23.004], [6.849, 1.63, 20.657], [3.002, 2.434, 16.644], [10.499, 3.046, 24.47], [6.997, 0.607, 24.531], [1.749, 3.009, 22.516], [1.783, 9.397, 19.119], [0.009, 1.635, 20.593], [3.499, 5.857, 24.528], [3.485, 6.859, 20.507], [8.748, 8.259, 22.52], [5.25, 0.283, 22.712], [10.318, 0.089, 19.082], [0.292, 4.652, 16.872], [5.247, 5.533, 22.713], [8.358, 9.263, 18.702], [6.998, 9.67, 23.006], [0.023, 6.848, 20.508], [1.75, 7.004, 24.1], [5.116, 2.818, 20.447], [3.395, 1.565, 20.286], [6.891, 0.172, 19.293], [8.747, 0.283, 22.717], [1.5, 6.945, 18.346], [5.249, 1.754, 24.1], [8.832, 6.706, 18.558], [8.748, 1.755, 24.101], [5.248, 7.004, 24.102], [6.997, 5.858, 24.526], [3.567, 9.391, 20.863], [3.586, 10.457, 19.028], [7.005, 4.162, 20.852], [10.499, 0.607, 24.527], [1.75, 1.756, 24.099], [0.063, 4.208, 20.818], [10.258, 9.439, 20.758], [1.838, 7.864, 20.444], [6.997, 4.42, 23.001], [1.319, 1.422, 18.419], [10.499, 4.42, 23.0], [5.408, 6.649, 18.621], [8.831, 4.147, 18.944], [3.703, 5.529, 12.466], [8.719, 7.986, 20.355], [1.751, 5.534, 22.71], [0.021, 5.409, 19.011], [3.494, 8.298, 24.471], [8.748, 3.008, 22.518], [7.111, 5.325, 19.038], [0.014, 9.196, 17.47], [10.04, 1.948, 16.529], [5.192, 8.591, 12.292], [5.252, 5.748, 14.675], [6.64, 7.98, 16.478], [6.585, 4.117, 14.23], [1.75, 5.868, 14.462], [1.798, 8.448, 17.124], [1.132, 8.491, 15.327], [0.535, 0.485, 14.592], [5.182, 1.371, 18.471], [5.988, 2.816, 15.787], [5.284, 9.351, 18.99], [3.564, 7.141, 16.129], [8.766, 3.73, 14.633], [3.139, 9.731, 17.133], [9.076, 9.33, 15.199], [3.457, 6.53, 14.197], [10.348, 5.208, 15.005], [1.543, 3.903, 18.731], [9.979, 2.072, 14.6], [1.198, 2.846, 17.083], [5.411, 6.518, 16.73], [9.348, 6.661, 15.714], [4.247, 4.76, 16.884], [8.631, 1.26, 18.92], [4.791, 3.05, 17.142]]}, "structure_after_r2SCAN": {"cell_angstrom": [10.5, 10.5, 30.0], "elements": "Si O O O O O O O O O Si Si O Si O O O O O Si O O Si Si Si O O Si O O O O O Si Si Si Si O O O Si O Si O O Si O Si O O O O O O O Si Si O O Si O Si Si O O Si O O O O O Si Hf Hf O Hf Hf O O O Hf O Hf O O O O O O O O O O O Hf Hf O O O O O O O O O O O Hf O O O Hf O Hf Hf O Hf O O Hf O Hf Hf O O Hf O O Hf O O Hf Hf O Hf O O O Hf O Hf O O Hf O O O O O Zr O Ta O O O O O O O O O Ta Zr O Ta Ta Ta O O O Ta", "tags": "010010000000111110100001100110100011110101010110101010110010011000011110111212122212222222211122112221121221121212111212122211122111212111121221111111111111111111111111111", "positions_angstrom": [[1.001, 0.464, 6.467], [0.658, 9.17, 10.141], [0.733, 9.462, 5.84], [10.414, 1.648, 6.126], [2.438, 9.553, 11.896], [9.079, 9.995, 8.804], [3.467, 5.588, 7.679], [7.79, 6.24, 5.479], [2.524, 7.428, 5.854], [0.857, 7.606, 7.792], [3.625, 1.691, 6.931], [9.263, 5.832, 6.062], [8.815, 1.036, 12.66], [3.788, 9.35, 12.779], [5.514, 2.732, 12.927], [7.253, 4.842, 12.728], [9.586, 5.765, 12.278], [1.061, 4.887, 8.029], [-0.201, 8.848, 12.586], [0.24, 6.236, 8.422], [2.949, 3.075, 7.418], [9.174, 3.035, 8.159], [0.988, 7.881, 6.19], [8.442, 4.671, 11.698], [2.778, 4.144, 11.404], [4.939, 6.402, 5.531], [7.831, 2.153, 6.101], [9.098, 1.839, 11.283], [-0.006, 6.361, 9.977], [4.55, 7.909, 7.611], [4.849, 1.481, 10.631], [6.599, 3.22, 8.159], [0.977, 0.293, 8.073], [2.572, 4.368, 8.292], [-0.376, 8.951, 14.204], [0.039, 10.438, 9.357], [0.482, 5.923, 11.436], [7.226, 9.084, 10.661], [10.41, 6.859, 5.469], [3.295, 8.216, 13.836], [3.802, 6.824, 6.646], [7.896, 2.146, 10.235], [9.294, 2.764, 6.535], [8.042, 4.704, 10.1], [5.089, 1.95, 6.263], [5.69, 8.515, 10.786], [3.068, 4.144, 9.807], [7.906, 3.385, 9.136], [9.393, 3.34, 11.876], [3.947, 0.714, 8.164], [4.235, 0.396, 13.023], [9.305, 6.053, 7.686], [10.324, 1.156, 10.432], [6.349, 5.993, 7.641], [1.193, 4.496, 11.46], [4.442, 1.802, 12.181], [7.565, 9.588, 9.135], [6.233, 4.165, 5.704], [1.485, 7.135, 11.858], [6.339, 5.727, 6.034], [6.504, 0.295, 8.909], [4.962, 0.439, 9.396], [1.084, 8.734, 11.626], [2.498, 0.951, 6.019], [7.126, 8.416, 8.116], [6.422, 2.822, 6.572], [9.533, 4.225, 5.81], [6.437, 4.824, 16.359], [5.667, 7.129, 9.942], [3.066, 2.691, 12.049], [4.629, 9.474, 9.998], [5.906, 7.376, 8.346], [1.28, 2.167, 20.018], [8.26, 2.148, 19.976], [6.566, 8.807, 20.453], [8.266, 6.386, 23.664], [4.708, 7.276, 19.987], [1.262, 7.64, 22.079], [6.578, 6.231, 20.107], [1.265, -0.335, 22.274], [3.015, 9.052, 22.563], [4.765, 7.64, 22.081], [8.203, 7.638, 16.389], [-0.482, 5.236, 24.087], [3.015, 2.429, 24.034], [8.265, 4.913, 22.278], [10.015, 7.676, 24.036], [4.763, 2.389, 22.078], [6.511, 2.428, 24.034], [6.514, 7.678, 24.039], [3.016, -0.011, 24.088], [0.542, 2.662, 14.524], [3.02, 3.398, 20.476], [5.199, 3.27, 18.34], [3.015, 3.801, 22.563], [10.015, 9.051, 22.566], [6.372, 1.036, 20.233], [2.616, 1.868, 16.261], [10.016, 2.428, 24.032], [6.514, -0.011, 24.092], [1.265, 2.391, 22.078], [1.313, 8.821, 18.688], [-0.469, 1.035, 20.172], [3.016, 5.238, 24.09], [3.012, 6.266, 20.063], [8.264, 7.64, 22.081], [4.767, -0.336, 22.274], [9.876, -0.455, 18.663], [-0.037, 4.142, 16.52], [4.764, 4.915, 22.274], [7.891, 8.68, 18.282], [6.514, 9.051, 22.568], [-0.454, 6.25, 20.101], [1.266, 6.385, 23.661], [4.65, 2.234, 20.007], [2.96, 0.961, 19.942], [6.411, -0.423, 18.877], [8.264, -0.336, 22.278], [1.011, 6.407, 17.952], [4.766, 1.136, 23.661], [8.36, 6.123, 18.152], [8.265, 1.136, 23.663], [4.764, 6.386, 23.664], [6.513, 5.239, 24.088], [3.074, 8.782, 20.427], [3.102, 9.914, 18.62], [6.547, 3.574, 20.402], [10.016, -0.012, 24.088], [1.266, 1.138, 23.661], [-0.427, 3.59, 20.382], [9.79, 8.85, 20.31], [1.365, 7.273, 20.006], [6.514, 3.802, 22.563], [0.987, 0.863, 18.108], [10.016, 3.801, 22.562], [4.966, 6.03, 18.24], [8.367, 3.563, 18.497], [3.481, 5.35, 12.23], [8.255, 7.399, 19.929], [1.268, 4.916, 22.271], [-0.442, 4.824, 18.601], [3.011, 7.679, 24.033], [8.264, 2.39, 22.079], [6.67, 4.756, 18.641], [-0.456, 8.666, 17.02], [9.65, 1.464, 16.349], [5.11, 8.511, 12.267], [4.831, 5.59, 14.362], [6.195, 7.517, 16.151], [6.37, 3.901, 14.306], [1.444, 5.411, 14.133], [1.364, 7.912, 16.73], [0.716, 7.933, 14.902], [0.076, -0.024, 14.483], [4.71, 0.818, 18.078], [5.743, 2.249, 15.506], [4.784, 8.766, 18.558], [3.07, 6.705, 15.916], [8.412, 3.232, 14.542], [2.636, 9.258, 16.712], [8.623, 8.725, 14.746], [3.072, 6.31, 13.88], [10.056, 4.738, 14.648], [1.154, 3.364, 18.379], [9.555, 1.593, 14.417], [0.847, 2.328, 16.748], [4.945, 6.104, 16.352], [8.983, 6.102, 15.411], [3.907, 4.21, 16.326], [8.153, 0.664, 18.513], [4.41, 2.505, 16.71]]}, "run_times": ["melt and quench of 2 cells with the learned potential PET-MAD, 64 runs (171 atoms): 2,105 to 7,622 s each on 4 vCPUs (AMD EPYC, Intel Xeon).", "r²SCAN relaxation, 127 runs (171 atoms): 131 to 678 s each on 16 vCPUs (AMD EPYC, Intel Xeon).", "HSE06 single point, 4 runs (171 atoms): 549 to 724 s each on 16 vCPUs (AMD EPYC)."]}